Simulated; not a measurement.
{"formula": "Sr3Ga3Ge2NbO14", "space_group": "P321", "property": "second-order optical susceptibility", "method": {"name": "r²SCAN perturbation theory to third order, for the electrons at low frequency with the ions held", "program": "The DFT code, with our own scripts for the figures over directions", "known_error": "In our tests on 17 crystals with gaps over 1.5 eV in r²SCAN, a main entry was typically 15% from the one measured with infrared light and at worst 3 times it, in NaNO₂, and small entries were far rougher."}, "notes": ["The response has local fields but no excitons, and keeps r²SCAN's own gap, which is about 4.1 eV on its k-mesh, though a mesh can miss the band edges.", "d is half of χ⁽²⁾, in Voigt's notation with x along a and z along c. Symmetry, and Kleinman's at low frequency, gives the entries that aren't listed, and all change sign in the inverted crystal.", "A powder's d is Kurtz and Perry's root mean square over orientations, which ignores phase matching. The largest d is a size, without its sign.", "Miller's ratio is the powder's d over the cube of the mean linear susceptibility.", "The remaining notes are on the crystal's structure and ground state.", "In a wide-gap oxide of Ti, V, Nb, Ta, Mo or W, the gap in r²SCAN is typically 0 to 15% below the measured edge of absorption, by our tests."], "values": {"powder_d_pm_per_V": 0.79, "largest_d_with_pump_and_harmonic_polarised_alike_pm_per_V": 1.14, "light_polarised_for_that_d": "along a", "d_pm_per_V": {"d11": -1.14}, "refractive_indices_for_light_polarised": {"across c": 1.83, "along c": 1.91}, "miller_ratio_pm_per_V": 0.054}, "structure": {"cell": {"a": 8.39, "c": 5.12}, "sites": [["Sr", "3e", 0.4247, 0, 0], ["Ga", "3f", 0.7519, 0, 0.5], ["Ge", "2d", "1/3", "2/3", 0.4686], ["Nb", "1a", 0, 0, 0], ["O", "2d", "1/3", "2/3", 0.8034], ["O", "6g", 0.0897, 0.2183, 0.7666], ["O", "6g", 0.1587, 0.6951, 0.3201]], "relaxed_in": "r²SCAN", "starting_structure": "a calculated one from the Materials Cloud three-dimensional crystals database, as copied in the data set Massive Atomic Diversity"}, "ground_state": {"method": "r²SCAN", "program": "dft", "energy_above_hull_meV_per_atom": 0, "magnetic_order": "none"}, "run_times": {"this_property": ["r²SCAN DFPT Raman tensors and χ⁽²⁾ with their ground state (23 atoms, 12 k-points, 36-point k-mesh for the density and further k-points of its own for the field's response): 2.9 min on 16 vCPUs (AMD EPYC)."]}}